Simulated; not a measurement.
{"step": "CHCHCHCHCHO* + O* → CHCCHCHCHO* + OH*", "face": "Mo(110)", "about": "Part of a network of reactions for the thermal atomic layer deposition of Mo on itself. The slab was cut from the crystal at rev-vdW-DF2's lattice (a = 3.149 Å), and is 6.7 Å thick, with its lowest 50% of atoms held. In rev-vdW-DF2's tests of this slab with Cl, CO and an adatom, a finer k-mesh than the energies' moved an energy of adsorption by up to 0.03 eV (1.5%), a wider cell (where the site was the same) by 0.02 eV (0.8%), and more held layers by 0.02 eV (0.9%), where the percentages are of those energies' mean size. ", "method": "Plane-wave PAW DFT in our DFT code. rev-vdW-DF2 made the structures and vibrations, from starts that learned potentials proposed, and r²SCAN+rVV10, optB88-vdW and RPBE are single points on those structures. optB88-vdW is close kin to rev-vdW-DF2, so their agreement shows little, and RPBE has no dispersion, so it binds large fragments too weakly. A star marks what is adsorbed. Each fragment is alone in its cell on a clean face, where a film that grows is crowded and rough. Energies are electronic, with no zero-point energy unless they say so. The slab is Mo64, with its lowest 32 atoms held, in a cell of 1.12 nm² by 22.5 Å, with a dipole correction. Its k-mesh is 2×2 shifted for structures and 3×3 for energies, which are extrapolated from a Gaussian smearing of 0.2 eV. Each energy had a search for lower electronic states. rev-vdW-DF2's also tested for a magnet, and the other methods have spin only where it found one. Wavenumbers are with the slab held still, so by the reduced mass the stretch of a bond to one of its atoms is too low, by up to about half where that atom is much the lighter. Reactants and products are each at their lowest found, and apart, from runs that aren't among those timed here. Atoms count as bonded within 1.22 times the sum of their covalent radii plus 0.1 Å, and hollows of different stacking aren't told apart.", "search": "The learned potential PET-MAD began 18 scans and 40 guesses with the bonds half made, and refined the lowest, which it also tried at 24 other places. Another learned potential climbed from 32 copies of the lowest tops. DFT tried 4 of the lowest paths, and a lower one may exist. Moves between sites and conformers are taken to be faster than the step. One calculator jumped between all these structures, which is the likely cause of any warning on its trajectory's energy.", "known_errors": ["Against 15 barriers of small molecules on Ru, Rh, Ir and NiAl, derived from measurements (three are those of functionals that match molecular beams, one of them RPBE), the mean absolute error was 0.41 eV (46% of the mean size) in rev-vdW-DF2, 0.50 (55%) in r²SCAN+rVV10, 0.35 (39%) in optB88-vdW and 0.16 (18%) in RPBE. On average rev-vdW-DF2 put the 7 from the gas 0.56 eV (77%) too low, the 5 splittings on the surface 0.29 eV (31%) too low and the 3 recombinations 0.28 eV (22%) too high. In rev-vdW-DF2, 29 differences between them of over 0.2 eV (0.87 on average) were 58% off, and 86% had the right sign. So rev-vdW-DF2 missed our pass mark (0.2 eV and 25%, with differences under 50% off and 85% right in sign). RPBE met it. Trends between faces are barely tested. No measured case had a halogen, a precursor or a large ligand, or was on Mo or a silicide.", "A random 162 steps were searched again on PET-MAD alone, about three times as hard and from another seed. In rev-vdW-DF2 its top was over 0.1 eV lower (about 14% of a typical barrier) in 24, and that much higher in 11. Only 10 of the lower ones were converged saddles that lead to the products, and those were at most 0.5 eV lower.", "As a test of the program alone, VASP made r²SCAN+rVV10 single points on the same structures for 1099 steps of smaller fragments without spin. Its barriers differed from our DFT code's by a mean 0.004 eV (0.6% of their mean size), and by at most 0.03."], "outcome": "The top is a saddle that was converged on DFT's forces, with a negative curvature along its mode. DFT relaxations from its two sides gave the structures before and after it. Those could stop at 0.05 eV/Å, so either may be a shelf and no true minimum.", "top_above_the_reactants_eV": {"rev-vdW-DF2": 1.65, "r²SCAN+rVV10": 1.65, "optB88-vdW": 1.76, "RPBE": 1.74, "range": "0.11 eV, 6% of their mean size (0.11 eV without RPBE)"}, "reaction_energy_eV": {"rev-vdW-DF2": 0.43, "r²SCAN+rVV10": 0.4, "optB88-vdW": 0.46, "RPBE": 0.43, "range": "0.06 eV, 14% of their mean size (0.06 eV without RPBE)", "signs": "agree"}, "rates": {"about": "By transition-state theory, at kT/h over the highest in free energy of the top and the two sides, with no tunnelling, diffusion or count of equivalent paths. Where two fragments meet, a constant is per site, and is to be multiplied by both coverages. The adsorbate's atoms vibrate harmonically on a rigid slab, with imaginary modes and those under 50 cm⁻¹ raised to that, which understates the entropy of what is loosely bound.", "°C": [200, 300, 400], "forward": {"rev-vdW-DF2_zero_point_change_to_the_top_eV": -0.21, "rev-vdW-DF2_prefactor_over_the_top_at_300_°C_per_s": "1.6e+13", "log10_rate_constant_per_s": {"rev-vdW-DF2": [-2.3, 0.5, 2.5], "r²SCAN+rVV10": [-2.3, 0.5, 2.5], "optB88-vdW": [-3.5, -0.5, 1.6], "RPBE": [-3.3, -0.3, 1.8], "range": [1.2, 1.0, 0.9], "range_without_RPBE": [1.2, 1.0, 0.9]}}, "backward": {"rev-vdW-DF2_zero_point_change_to_the_top_eV": -0.18, "rev-vdW-DF2_prefactor_over_the_top_at_300_°C_per_s": "7.7e+12", "log10_rate_constant_per_s": {"rev-vdW-DF2": [1.8, 3.8, 5.2], "r²SCAN+rVV10": [1.4, 3.5, 4.9], "optB88-vdW": [0.9, 3.0, 4.5], "RPBE": [0.8, 2.9, 4.4], "range": [1.0, 0.9, 0.8], "range_without_RPBE": [0.9, 0.8, 0.7]}}}, "in_rev-vdW-DF2": {"apart": {"CHCHCHCHCHO*": "C to 3 Mo; H to 1 Mo; C to 1 Mo; C to 2 Mo (×3); O to 2 Mo", "O*": "O to 3 Mo", "CHCCHCHCHO*": "C to 3 Mo (×3); C to 1 Mo (×2); H to 1 Mo; O to 2 Mo", "OH*": "O to 3 Mo"}, "along_the_path": {"before": {"eV_against_the_top_on_the_structures_mesh": -0.98, "parting_C3–H4_Å": 1.11, "forming_H4–O12_Å": 2.18, "bonded": "C to 3 Mo; C to 2 Mo (×4); O to 3 Mo (×2)"}, "top": {"eV_against_the_top_on_the_structures_mesh": 0.0, "parting_C3–H4_Å": 1.57, "forming_H4–O12_Å": 1.26, "bonded": "C to 3 Mo; C to 2 Mo (×4); H to 1 Mo; O to 3 Mo (×2)"}, "after": {"eV_against_the_top_on_the_structures_mesh": -0.61, "parting_C3–H4_Å": 3.26, "forming_H4–O12_Å": 0.98, "bonded": "C to 3 Mo (×2); C to 2 Mo (×3); O to 3 Mo; O to 2 Mo"}}, "at_the_top": {"bonds_to_the_slab_Å": {"C1–Mo(s)": [2.19, 2.27, 2.45], "C3–Mo(s)": [2.17, 2.2], "H4–Mo(s)": [1.97], "C5–Mo(s)": [2.45, 2.5], "C7–Mo(s)": [2.2, 2.42], "C9–Mo(s)": [2.35, 2.41], "O11–Mo(s)": [2.15, 2.29, 2.36], "O12–Mo(s)": [2.11, 2.13, 2.23]}, "own_bonds_Å": {"C1–C3": 1.48, "C3–C5": 1.48, "C5–C7": 1.49, "C7–C9": 1.48, "C9–O11": 1.44}, "bader_charge_e": -3.15, "bader_charges_e": {"C1": -0.64, "C3": -0.51, "C5": -0.19, "C7": -0.34, "C9": 0.17, "O11": -1.1, "O12": -1.1}, "work_function_eV": {"clean": 4.84, "with_it": 4.36}, "d_band_centre_of_the_bonded_atoms_when_clean_eV": -0.21, "largest_move_of_a_slab_atom_Å": 0.21, "wavenumbers_cm-1": "1529i 143 184 231 271 308 320 336 344 403 429 432 454 472 476 530 554 654 703 769 843 904 944 1016 1047 1059 1092 1112 1167 1229 1257 1444 2600 2943 2993 3003", "structure_Å": "C1 0.00 0.00 1.66; H2 0.57 -0.26 2.57; C3 -0.87 1.20 1.66; H4 -2.40 0.87 1.75; C5 -0.48 2.57 2.07; H6 0.29 2.72 2.84; C7 -1.49 3.64 1.86; H8 -2.57 3.36 2.08; C9 -1.28 5.11 1.95; H10 -0.80 5.59 2.81; O11 -2.49 5.78 1.54; O12 -3.57 0.61 1.38; Mo(s) -1.08 -1.14 0.14; Mo(s) 1.56 -0.99 0.06; Mo(s) 0.61 1.56 0.12; Mo(s) -2.16 1.52 -0.09; Mo(s) -0.26 4.09 0.09; Mo(s) -3.05 4.04 0.04; Mo(s) -1.17 6.62 0.08; Mo(s) -3.96 6.73 0.07; Mo(s) -3.83 -1.05 0.06; Mo(s) -4.91 1.57 0.06"}}, "run_times": ["a search for a fragment's poses with the learned potential PET-MAD (75 atoms): 353 s on 16 vCPUs (AMD EPYC).", "a search for a step's saddles with the learned potential PET-MAD (76 atoms): 1,069 s on 16 vCPUs (AMD EPYC).", "rev-vdW-DF2 search for a saddle and its ends in our DFT code, with the learned potential PET-MAD choosing the steps, 2 runs (76 atoms): 569 to 1,264 s each on 16 vCPUs (AMD EPYC).", "rev-vdW-DF2 relaxation of a slab in our DFT code (64 atoms): 29 s on 16 vCPUs (AMD EPYC).", "rev-vdW-DF2 single point on a slab in our DFT code, with a search for lower electronic states, 3 runs (64 to 76 atoms): 19 to 469 s each on 16 vCPUs (AMD EPYC).", "r²SCAN+rVV10 single point on a slab in our DFT code, with a search for lower electronic states, 2 runs (64 to 76 atoms): 123 to 204 s each on 16 vCPUs (AMD EPYC).", "optB88-vdW single point on a slab in our DFT code, with a search for lower electronic states, 2 runs (64 to 76 atoms): 37 to 58 s each on 16 vCPUs (AMD EPYC).", "RPBE single point on a slab in our DFT code, with a search for lower electronic states, 2 runs (64 to 76 atoms): 32 to 54 s each on 16 vCPUs (AMD EPYC).", "searches for saddles and their ends with a learned potential, and not DFT (76 atoms): 14 s on one shared H100.", "rev-vdW-DF2 force constants of an adsorbate by finite differences in our DFT code, 2 runs (76 atoms): 633 to 693 s each on 16 vCPUs (AMD EPYC)."]}